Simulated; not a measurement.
{"material": "amorphous SiO₂/largely crystalline HfO₂ with an oxide layer of 50% Ge and 50% Li, at 3.6×10¹⁴ cations/cm²", "family": "thinner and thicker dipole layers between amorphous silica and largely crystalline hafnia", "design": {"dopant": "Li", "codopant": "Ge", "share": 50, "cations": 4}, "added_cations_1e14_per_cm2": {"Ge": 1.81, "Li": 1.81}, "method": "Learned potentials made this structure. NEP89 quenched the two films, and PET-MAD relaxed them, and then, with every mass set to 25 u, melted the middle of the stack at 5000 K, held it at 3200 K for 4.5 ps, cooled it to 1400 K in 9 ps and then to 100 K, and relaxed it. r²SCAN at 500 eV (PAW, Γ point, dipole correction) then relaxed it for up to 12 steps, towards 0.12 eV/Å. Atoms tagged 0 stayed where the potentials put them, and those tagged 2 moved as one body. The undoped stacks' and crystalline oxides' values were calculated beforehand in the DFT code, with the same PAW files. A threshold shift is the vacuum step of a blank, which is the same stack with a layer of HfO₂, less this stack's. The blank's layer has as many cations as this one. What HSE06 adds to the blank is taken from a blank with eight. No cell was tested for whether bonds still join the silica to the hafnia.", "check_against_measurements": "At this dose the method failed its check. With La, Al and Y, mean shifts from the blank were 0.165 V off, where predicting no shift gives 0.166, though the three came out in the measured order. From the stack with no layer, which wasn't the check's zero, they were 0.05 V off. The measured values were interpolated or scaled from other doses, and the other elements and quantities are unchecked at this one. No measured shift was compared for Ge. No measured shift was compared for Li.", "limits": "There is no silicon channel, gate metal or fixed charge, and the layer was put at the interface by hand. The potentials have no explicit long-range electrostatics. PET-MAD's energies favour large dipoles more than r²SCAN's do, so it probably exaggerates differences between layers. The slab's free faces can set its gap. The melt's height is fixed by an assumed volume for each oxide, which the added thickness mostly repeats.", "note": "This is one small glass. Its step scatters from glass to glass by 0.6 to 1.2 V, depending on the layer, so only the mean of many is a prediction. A state's shares are as the DFT code divides it among the atoms, and another division would give other shares.", "zero_of_the_shifts": "The blank only adds HfO₂ to HfO₂, which should shift nothing, yet its vacuum step lies 0.21 ± 0.05 V from that of the stack with no layer, for an unknown cause. So the zero of these shifts is unsure by about that much, and those from the blank were mostly more negative than the measured ones.", "threshold_shift_of_all_cells_V": {"mean": -0.476, "standard_error": 0.076, "cells": 126, "mean_from_the_stack_with_no_layer": -0.257}, "r2SCAN": {"vacuum_step_hafnia_less_silica_eV": -1.827, "slab_gap_eV": 4.416, "highest_filled_state_shares": {"O": 0.94, "Si": 0.0, "Hf": 0.04, "Ge": 0.0, "Li": 0.01}, "lowest_empty_state_shares": {"O": 0.4, "Si": 0.0, "Hf": 0.6, "Ge": 0.0, "Li": 0.0}, "threshold_shift_V": 0.212, "largest_force_left_eV_per_angstrom": 0.106, "dopants": {"Ge": {"effective_coordination_number": 4.61, "oxygen_bond_angstrom": 1.804, "share_of_its_oxygens_on_Si": 0.3, "share_of_its_oxygens_on_Hf": 0.7}, "Li": {"effective_coordination_number": 3.45, "oxygen_bond_angstrom": 1.908, "share_of_its_oxygens_on_Si": 0.29, "share_of_its_oxygens_on_Hf": 1.0}}, "Si_O_Si_bridges": 40, "oxygens_on_one_Si": 16, "O_O_bonds": 0}, "structure_from_the_learned_potentials": {"cell_angstrom": [10.5, 10.5, 27.0], "elements": "O O Si O O O O Si O O O Si O O O Si O Si Si O O O O O O O Si O Si Si O O O Si O O Si O Si O Si O O O O Si O O Si O Si O O O O Si O O Si O O Si Si O O Si Si O Si Si O O O O Hf O O O O O O O O O Hf Hf O Hf Hf O O Hf O Hf O O O Hf O Hf Hf O O O O O O Hf Hf O O O Hf Hf O O Hf O Hf O O Hf O O O Hf O O O O Hf Hf O Hf O O O Hf O O O O Hf Hf Ge Li Li O O O Ge O O", "tags": "100010011000011001001011001001101010111110011001111100111000010011110011221211122212221211122112112121212221221112121211222212211112221121112121111111111", "positions_angstrom": [[6.437, 9.108, 9.676], [10.329, 9.98, 5.255], [3.38, 1.358, 5.958], [6.757, 5.049, 8.152], [1.864, 1.971, 12.397], [6.169, 8.656, 5.455], [4.841, 9.188, 7.637], [3.752, 8.712, 11.529], [2.547, 2.944, 14.729], [3.032, 5.545, 5.03], [8.821, 7.913, 5.331], [7.364, 7.682, 5.998], [7.902, 3.769, 6.183], [8.239, 7.19, 9.858], [3.003, 1.93, 10.028], [0.332, 0.782, 6.074], [10.494, 8.426, 7.364], [4.179, 2.076, 8.938], [10.331, 9.633, 8.453], [9.469, 2.91, 8.179], [9.239, 4.744, 10.305], [4.723, 3.605, 8.779], [4.942, 5.418, 10.54], [5.356, 0.967, 9.177], [10.488, 4.592, 6.475], [1.016, 7.548, 5.064], [10.157, 3.719, 9.454], [3.54, 8.05, 5.692], [9.413, 3.357, 6.619], [0.912, 8.301, 11.046], [6.882, 3.723, 10.457], [0.295, 0.471, 7.677], [0.441, 2.677, 10.398], [10.304, 8.426, 5.733], [0.743, 9.259, 9.739], [1.853, 0.997, 5.638], [9.122, 6.275, 10.824], [8.339, 6.354, 12.213], [1.963, 2.706, 10.985], [10.491, 2.976, 14.079], [7.087, 0.671, 14.921], [9.912, 2.078, 5.751], [6.963, 6.157, 5.695], [1.18, 0.616, 14.476], [0.839, 4.704, 8.926], [3.625, 4.202, 5.796], [1.872, 6.428, 7.196], [2.458, 7.798, 11.214], [7.745, 8.459, 9.034], [3.954, 9.563, 10.179], [5.864, 4.526, 9.467], [6.573, 10.286, 13.676], [3.558, 1.579, 7.565], [3.666, 2.724, 5.107], [1.414, 7.207, 14.36], [5.132, 9.851, 9.111], [2.558, 4.214, 11.145], [4.324, 0.111, 5.491], [2.386, 6.914, 5.712], [5.187, 4.408, 6.164], [7.48, 7.823, 7.598], [7.716, 6.034, 13.657], [4.714, 9.126, 6.036], [2.556, 3.998, 7.02], [0.082, 6.929, 10.92], [3.992, 4.707, 11.726], [1.377, 2.128, 13.932], [6.15, 2.009, 15.08], [6.7, 4.818, 6.541], [1.29, 4.928, 7.432], [4.825, 3.337, 12.166], [8.8, 9.685, 8.943], [6.414, 5.682, 21.906], [1.163, 8.436, 20.145], [5.879, 3.243, 16.638], [1.155, 5.708, 19.954], [1.413, 4.924, 16.038], [7.834, 3.897, 16.359], [6.806, 4.663, 13.492], [4.667, 8.438, 20.133], [4.666, 0.463, 19.948], [6.414, 0.432, 21.901], [9.806, 6.658, 17.132], [2.911, 5.684, 21.899], [9.916, 9.556, 20.442], [8.162, 1.719, 21.538], [4.405, 4.755, 16.195], [8.162, 6.968, 21.535], [2.533, 3.243, 16.701], [0.529, 9.123, 12.387], [8.918, 5.419, 14.558], [4.663, 1.721, 21.532], [4.662, 3.187, 20.143], [4.876, 0.318, 17.752], [6.223, 4.43, 18.331], [9.913, 8.121, 21.97], [3.411, 9.514, 12.965], [5.453, 8.647, 13.869], [6.411, 8.123, 21.957], [4.798, 6.035, 17.826], [4.663, 6.973, 21.527], [1.731, 9.231, 16.189], [6.411, 2.873, 21.966], [6.856, 7.28, 14.22], [1.159, 3.184, 20.142], [9.91, 5.679, 21.906], [8.169, 8.433, 20.145], [1.18, 0.063, 17.688], [9.908, 4.303, 20.435], [9.91, 2.871, 21.963], [6.708, 6.581, 17.262], [10.002, 4.437, 18.364], [8.26, 5.427, 17.674], [2.91, 4.304, 20.435], [1.191, 1.902, 17.204], [2.917, 8.123, 21.956], [1.675, 9.258, 13.978], [9.917, 0.43, 21.914], [8.624, 3.267, 14.5], [2.776, 4.52, 18.329], [2.911, 2.872, 21.962], [2.916, 9.555, 20.431], [8.169, 0.457, 19.957], [4.664, 5.708, 19.95], [3.967, 7.655, 15.02], [1.162, 1.719, 21.534], [2.918, 0.431, 21.899], [4.153, 2.14, 17.223], [6.555, 1.716, 17.835], [6.556, 9.718, 18.405], [8.03, 0.392, 17.706], [6.413, 4.304, 20.437], [8.16, 3.18, 20.142], [1.16, 6.97, 21.534], [7.07, 10.033, 16.126], [9.837, 9.995, 18.165], [8.161, 5.707, 19.953], [0.978, 5.804, 17.827], [3.671, 5.565, 13.06], [4.764, 8.037, 17.603], [1.159, 0.461, 19.953], [3.002, 9.91, 18.312], [6.42, 9.556, 20.432], [2.85, 5.946, 14.811], [6.572, 3.435, 12.17], [10.373, 6.354, 15.177], [6.538, 8.359, 17.012], [5.122, 8.027, 12.043], [8.536, 1.331, 15.435], [2.683, 6.88, 17.145], [3.38, 8.517, 16.6], [4.335, 9.988, 16.003], [7.806, 2.423, 12.83]]}, "structure_after_r2SCAN": {"cell_angstrom": [10.5, 10.5, 27.0], "elements": "O O Si O O O O Si O O O Si O O O Si O Si Si O O O O O O O Si O Si Si O O O Si O O Si O Si O Si O O O O Si O O Si O Si O O O O Si O O Si O O Si Si O O Si Si O Si Si O O O O Hf O O O O O O O O O Hf Hf O Hf Hf O O Hf O Hf O O O Hf O Hf Hf O O O O O O Hf Hf O O O Hf Hf O O Hf O Hf O O Hf O O O Hf O O O O Hf Hf O Hf O O O Hf O O O O Hf Hf Ge Li Li O O O Ge O O", "tags": "100010011000011001001011001001101010111110011001111100111000010011110011221211122212221211122112112121212221221112121211222212211112221121112121111111111", "positions_angstrom": [[6.464, 9.07, 9.675], [10.329, 9.98, 5.255], [3.38, 1.358, 5.958], [6.757, 5.049, 8.152], [1.909, 1.755, 12.33], [6.169, 8.656, 5.455], [4.841, 9.188, 7.637], [3.848, 8.666, 11.495], [2.713, 2.643, 14.659], [3.032, 5.545, 5.03], [8.821, 7.913, 5.331], [7.364, 7.682, 5.998], [7.902, 3.769, 6.183], [8.307, 7.144, 9.826], [3.071, 1.857, 10.013], [0.332, 0.782, 6.074], [10.494, 8.426, 7.364], [4.225, 2.056, 8.917], [10.331, 9.633, 8.453], [9.469, 2.91, 8.179], [9.288, 4.691, 10.345], [4.723, 3.605, 8.779], [5.028, 5.334, 10.575], [5.427, 0.962, 9.114], [10.488, 4.592, 6.475], [1.016, 7.548, 5.064], [10.196, 3.674, 9.46], [3.54, 8.05, 5.692], [9.413, 3.357, 6.619], [1.005, 8.246, 10.969], [6.946, 3.611, 10.364], [0.295, 0.471, 7.677], [0.495, 2.62, 10.379], [10.304, 8.426, 5.733], [0.784, 9.252, 9.712], [1.853, 0.997, 5.638], [9.224, 6.252, 10.788], [8.521, 6.414, 12.215], [2.016, 2.593, 10.973], [10.661, 2.884, 14.01], [7.32, 0.519, 14.8], [9.912, 2.078, 5.751], [6.963, 6.157, 5.695], [1.189, 0.441, 14.449], [0.863, 4.67, 8.927], [3.625, 4.202, 5.796], [1.872, 6.428, 7.196], [2.56, 7.759, 11.13], [7.778, 8.426, 9.038], [4.03, 9.594, 10.198], [5.906, 4.477, 9.452], [6.775, 10.148, 13.56], [3.558, 1.579, 7.565], [3.666, 2.724, 5.107], [1.547, 7.072, 14.309], [5.183, 9.845, 9.097], [2.637, 4.083, 11.208], [4.324, 0.111, 5.491], [2.386, 6.914, 5.712], [5.187, 4.408, 6.164], [7.48, 7.823, 7.598], [7.856, 5.959, 13.6], [4.714, 9.126, 6.036], [2.556, 3.998, 7.02], [0.202, 6.864, 10.79], [4.097, 4.566, 11.734], [1.478, 1.93, 13.878], [6.363, 1.843, 14.988], [6.7, 4.818, 6.541], [1.29, 4.928, 7.432], [4.955, 3.203, 12.138], [8.813, 9.67, 8.968], [6.669, 5.494, 21.796], [1.419, 8.248, 20.035], [6.102, 3.065, 16.552], [1.41, 5.52, 19.844], [1.643, 4.72, 15.951], [8.044, 3.726, 16.253], [6.99, 4.575, 13.348], [4.922, 8.249, 20.023], [4.921, 0.274, 19.838], [6.669, 0.243, 21.791], [10.058, 6.482, 17.044], [3.166, 5.495, 21.79], [10.171, 9.367, 20.333], [8.417, 1.53, 21.428], [4.633, 4.576, 16.103], [8.418, 6.779, 21.425], [2.782, 3.05, 16.592], [0.606, 8.992, 12.349], [9.041, 5.322, 14.511], [4.919, 1.532, 21.422], [4.917, 2.998, 20.033], [5.129, 0.142, 17.661], [6.461, 4.241, 18.232], [10.168, 7.932, 21.86], [3.499, 9.42, 12.949], [5.593, 8.565, 13.814], [6.666, 7.935, 21.847], [5.034, 5.851, 17.727], [4.918, 6.784, 21.417], [1.986, 9.099, 16.106], [6.666, 2.684, 21.857], [6.955, 7.162, 14.192], [1.414, 2.995, 20.032], [10.166, 5.49, 21.796], [8.424, 8.244, 20.035], [1.418, -0.093, 17.604], [10.164, 4.114, 20.325], [10.165, 2.682, 21.853], [6.959, 6.411, 17.211], [10.239, 4.245, 18.256], [8.507, 5.25, 17.556], [3.165, 4.116, 20.325], [1.437, 1.75, 17.169], [3.172, 7.934, 21.846], [1.766, 9.112, 13.917], [10.172, 0.242, 21.804], [8.784, 3.147, 14.376], [3.03, 4.344, 18.229], [3.166, 2.684, 21.852], [3.172, 9.367, 20.322], [8.424, 0.268, 19.847], [4.92, 5.519, 19.84], [4.137, 7.519, 14.937], [1.417, 1.531, 21.424], [3.173, 0.243, 21.789], [4.395, 1.954, 17.136], [6.807, 1.527, 17.729], [6.812, 9.528, 18.28], [8.279, 0.212, 17.586], [6.668, 4.116, 20.327], [8.415, 2.991, 20.033], [1.415, 6.781, 21.424], [7.35, 9.858, 15.991], [10.084, 9.814, 18.059], [8.416, 5.519, 19.844], [1.221, 5.609, 17.733], [3.817, 5.432, 13.058], [4.993, 7.84, 17.496], [1.414, 0.272, 19.844], [3.256, 9.722, 18.203], [6.675, 9.367, 20.322], [2.997, 5.841, 14.782], [6.701, 3.31, 12.08], [10.519, 6.245, 15.104], [6.77, 8.182, 16.875], [5.214, 7.959, 11.991], [8.757, 1.206, 15.289], [2.887, 6.712, 17.033], [3.62, 8.368, 16.509], [4.623, 9.808, 15.895], [7.947, 2.302, 12.723]]}, "run_times": ["melt and quench of 2 cells with the learned potential PET-MAD, 64 runs (153 atoms): 1,897 to 5,195 s each on 4 vCPUs (AMD EPYC, Intel Xeon).", "r²SCAN relaxation, 127 runs (153 atoms): 91 to 842 s each on 16 vCPUs (AMD EPYC, Intel Xeon).", "HSE06 single point, 4 runs (153 atoms): 380 to 517 s each on 16 vCPUs (AMD EPYC)."]}